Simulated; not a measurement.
{"formula": "NiAl2O4", "space_group": "P4_122", "property": "electric field gradients and quadrupole couplings", "method": {"name": "r²SCAN+U (U = 2.4 eV on Ni)", "program": "our DFT code", "known_error": "In our tests on 74 crystals, none a known magnet or with a U, 83 quadrupole couplings lay typically 10% from the measured ones, but small ones can be far off, and in four salts with nearly degenerate d orbitals Fe's Mössbauer splittings were mostly 1.6 to 3 times too large."}, "notes": ["The gradients are for atoms at rest. Vzz is the tensor's principal value of largest size. A coupling is the size of eQVzz/h, for the isotope's tabulated quadrupole moment Q (Stone, IAEA, INDC(NDS)-0833, 2021). A site's number counts its element's sites in the structure's order.", "The gradient at Ni is less sure than the known error says. In our repeats of gradients over 0.3 × 10²¹ V/m² that passed our other checks, our DFT code's and VASP's sizes differed by over a quarter at 17 of 48 sites of Ni and 12 of 44 of Ir, against 4% of all others.", "The gradients are those of the magnetic state, whose order, uneven filling of the orbitals or slight distortion can give a site a gradient or an asymmetry that the structure's symmetry forbids. Where it makes a site's atoms differ, the largest is given. An NQR line leaves out the hyperfine field of that order, which would split it.", "The remaining notes are on the crystal's structure and ground state.", "In our tests on oxides of divalent Mn or Ni, the gap in r²SCAN with a U was mostly too narrow, by up to 1.8 eV.", "r²SCAN+U can choose the wrong magnetic order, or give one to a crystal that really has none."], "caution": "Some of these results are doubtful; see the notes after them.", "values": {"sites": {"Ni": {"Vzz_1e21_V_per_m2": 0.32, "asymmetry": 0.27, "isotope": "61Ni", "quadrupole_coupling_size_MHz": 1.25, "highest_NQR_line_MHz": 0.633}, "Al1": {"Vzz_1e21_V_per_m2": 0.57, "asymmetry": 0.61, "Vzz_axis": "at 52° to its shortest bond (to O)", "isotope": "27Al", "quadrupole_coupling_size_MHz": 2.02, "highest_NQR_line_MHz": 0.569}, "Al2": {"Vzz_1e21_V_per_m2": 0.7, "asymmetry": 0.97, "Vzz_axis": "at 82° to its shortest bond (to O)", "isotope": "27Al", "quadrupole_coupling_size_MHz": 2.48, "highest_NQR_line_MHz": 0.66}, "O1": {"Vzz_1e21_V_per_m2": 3.81, "asymmetry": 0.12, "isotope": "17O", "quadrupole_coupling_size_MHz": 2.36, "highest_NQR_line_MHz": 0.705}, "O2": {"Vzz_1e21_V_per_m2": 3.69, "asymmetry": 0.19, "isotope": "17O", "quadrupole_coupling_size_MHz": 2.28, "highest_NQR_line_MHz": 0.68}}}, "structure": {"cell": {"a": 5.699, "c": 7.998}, "sites": [["Ni", "4a", 0, 0.247, 0], ["Al", "4b", 0.5, 0.2457, 0], ["Al", "4c", 0.2551, 0.2551, 0.375], ["O", "8d", 0.0103, 0.2671, 0.7428], ["O", "8d", 0.2662, 0.4915, 0.9883]], "relaxed_in": "r²SCAN+U (U = 2.4 eV on Ni)", "starting_structure": "a calculated one from the Open Quantum Materials Database"}, "ground_state": {"method": "r²SCAN+U", "program": "our DFT code", "energy_above_hull_meV_per_atom": 0, "magnetic_order": "antiferromagnetic"}, "notes_on_the_results": {"notes": ["By Löwdin's projections, Al1's p orbital along the axis of Vzz holds 0.45 electrons, and the two across it 0.43 each on average; Al2's p orbital along the axis of Vzz holds 0.39 electrons, and the two across it 0.40 each on average. These counts move charge from anions to cations, so they compare only between sites with like neighbours, and to about 0.03 electron. In our tests an imbalance of under 0.2 electron followed the gradient poorly.", "Where the asymmetry is near 1, Vzz's sign and axis say little."]}, "run_times": {"this_property": ["Our DFT code, r²SCAN+U single point with electric field gradients (56 atoms, 96 k-points, spin-polarised): 1.8 min on 16 vCPUs (AMD EPYC).", "Our DFT code, r²SCAN+U single point (56 atoms, 96 k-points, spin-polarised): 1.9 min on 16 vCPUs (AMD EPYC).", "Together these used 59 vCPU-minutes."]}}